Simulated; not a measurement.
{"formula": "Ti2CuZn", "space_group": "Fm-3m", "property": "magnetic ground state among collinear orders", "method": {"name": "r²SCAN", "program": "dft", "known_error": "On metals with no moment on V to Ni or in an f shell in our tests, it told rightly whether a magnet has a net moment or is an antiferromagnet in 4 of 7, gave moments to 7 of 18 that have no magnetic order, and made weak magnets' moments several times too large. Its competing phases and elements may have used any of our builds. Put on one zero, their energies agreed within 0.13 meV per atom in nine of ten, but about one magnetic run in fifty ended in another state."}, "notes": ["The moments are spins alone, and a site's is that within a sphere whose radius is about 0.4 of its atom's shortest bond.", "The polarisation is averaged over about 0.1 eV.", "r²SCAN can give a metal moments that are too large, or that the real one lacks, and can choose the wrong order."], "caution": "Some of these results are doubtful; see the notes after them.", "structure": {"cell": {"a": 6.206}, "sites": [["Ti", "8c", 0.25, 0.25, 0.25], ["Cu", "4a", 0, 0, 0], ["Zn", "4b", 0.5, 0.5, 0.5]], "relaxed_in": "r²SCAN", "starting_structure": "a calculated one from the Alexandria database"}, "values": {"magnetic_order": "ferromagnetic", "kind_of_order_is_decided_in_this_method": true, "net_moment_μB_per_formula_unit": 1.67, "magnetisation_T": 0.33, "site_moments_μB": {"Ti": 0.61, "Cu": 0.08}, "spin_polarisation_at_fermi_level_percent": 15, "list_of_orders": [{"order": "parallel spins", "energy_meV_per_magnetic_atom": 0}, {"order": "spins opposed in 1/6 of the Ti–Ti pairs at 3.10 Å", "energy_meV_per_magnetic_atom": 8.7}, {"order": "spins opposed in 1/3 of the Ti–Ti pairs at 3.10 Å", "energy_meV_per_magnetic_atom": 15.1}, {"order": "spins opposed in half of the Ti–Ti pairs at 3.10 Å", "energy_meV_per_magnetic_atom": 38}]}, "ground_state": {"method": "r²SCAN", "program": "dft", "energy_above_hull_meV_per_atom": 61}, "notes_on_the_results": {"notes": ["By their coarse meshes of k-points, the list's energies can be several meV off.", "The search of magnetic orders also led to another form, with space group I4/mmm and 14.80 Å³ per atom, which is 19 meV per atom lower, and which the energy above the hull doesn't count. That form is ferromagnetic, with moments of up to 0.69 μB within atomic spheres.", "This is the lowest state, but for one that is told of below, found from eight collinear starts. The list's distances and energies, per Ti, are from rougher runs with fewer k-points, on the structure relaxed from parallel spins. With the two compared states relaxed and with the full k-points, the best other state of short period (spins opposed in 1/3 of the pairs at 3.10 Å) lies 6.6 meV per Ti higher. An order that turns over less often, as with two layers up and two down, or unevenly, as with one spin in four, lies closer to parallel spins, at +6.2 meV per Ti with the full k-points, but isn't counted as the best other state. The list leaves out further states, from +39 up.", "The best other state, which lay at +15.1 meV per Ti in the rougher runs, has relaxed into a structure that differs from the ground state's by a strain of up to 6.6%. A start with parallel spins that is relaxed from there ends in another form, 19 meV per atom below the one whose results are given here. So the difference between the orders holds a change of structure, and isn't only a coupling of the spins."]}}